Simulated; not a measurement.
{"formula": "Pt2B", "space_group": "P6_3/mmc", "property": "relaxed structure and ground state", "method": {"name": "vdW-DF2", "program": "VASP 6.6.1", "in_general": "The crystal is relaxed with density functional theory in VASP, a plane-wave PAW code, using vdW-DF2, a nonlocal van der Waals functional, with spin. DFT starts from a learned potential's guess (PET-MAD or PET-OMat) where that lies near the starting structure, and from the starting structure too where the guess goes far. A few collinear magnetic orders are tried wherever a moment survives, and the relaxation keeps the starting symmetry unless such an order lowers it. All this is at 0 K, for perfectly ordered crystals, without zero-point energy, spin–orbit coupling or a Hubbard U. VASP gives the energies, forces and stresses, and our own optimiser moves the atoms and the cell, with the stress corrected for the finite cutoff."}, "structure": {"cell": {"a": 3.056, "c": 10.617}, "sites": [["Pt", "4f", "1/3", "2/3", 0.6182], ["B", "2c", "1/3", "2/3", 0.25]], "relaxed_in": "vdW-DF2", "starting_structure": "a calculated one from the Materials Project", "before_relaxation": {"space_group": "P6_3/mmc", "cell": {"a": 2.928, "c": 10.357}, "sites": [["Pt", "4f", "1/3", "2/3", 0.6162], ["B", "2c", "1/3", "2/3", 0.25]]}}, "values": {"volume_Å3_per_atom": 14.31, "density_g_per_cm3": 15.51, "formation_energy_eV_per_atom": -0.077, "band_gap_eV": 0.0, "magnetic_order": "none"}, "notes_on_the_results": {"notes": ["Relaxed Pt₂B: space group P6_3/mmc, 6 atoms in the primitive cell, 14.31 Å³ per atom, 15.51 g/cm³", "Neighbours: Pt has 3 B at 2.25 Å and 1 Pt at 2.80 Å [PtB₃, with angles of 85°]. B has 6 Pt at 2.25 Å [BPt₆ trigonal prism].", "The strongest bonds, judged by their lengths, form a three-dimensional network only if contacts that aren't among the neighbours above are counted too, of which the shortest is Pt–Pt at 3.07 Å.", "Formation energy: −0.077 eV per atom, from fcc Pt (space group Fm-3m) and α-rhombohedral B (space group R-3m).", "Magnetism: no moments. No lower state came from starting with parallel spins.", "Band gap (vdW-DF2): none, so it is a metal. The density of states at the Fermi level, averaged over about 0.1 eV, is 0.53 per eV per atom."], "on_the_method": {"caveats": ["This is the hexagonal structure that was first published. A later study finds Pt₂B to be monoclinic."]}}, "run_times": {"this_calculation": ["VASP, vdW-DF2 single point, 4 runs (6 atoms): from 26 s (363 k-points, light settings) to 53 s (363 k-points, spin-polarised, light settings) on 16 vCPUs, summing to 2.4 min.", "The learned potential PET-OMat, finite-difference Hessian to precondition DFT's relaxation (6 atoms): 12 s on 4 vCPUs (AMD EPYC).", "VASP, vdW-DF2 relaxation (6 atoms, 300 k-points, 4 steps): 97 s on 16 vCPUs (Intel Xeon).", "VASP, vdW-DF2 single point with band energies (6 atoms, 676 k-points, bands at 123 k-points): 69 s on 16 vCPUs (AMD EPYC).", "Together these used 84 vCPU-minutes."]}}